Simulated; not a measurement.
{"formula": "ZrP2O6F2", "space_group": "P-3m1", "property": "band gap", "method": {"name": "HSE06, without phonons or spin–orbit coupling, but for the values that name the coupling", "program": "dft"}, "caution": "The crystal's structure or ground state is in some doubt; see the notes after the results.", "values": {"band_gap_eV": 6.0, "gap_type": "direct", "valence_top_at": "Γ", "conduction_bottom_at": "Γ", "least_direct_gap_eV": 6.0, "band_gap_with_spin_orbit_eV": 6.0}, "structure": {"cell": {"a": 5.464, "c": 5.695}, "sites": [["Zr", "1a", 0, 0, 0], ["P", "2d", "1/3", "2/3", 0.2771], ["O", "6i", 0.1796, 0.8204, 0.2067], ["F", "2d", "1/3", "2/3", 0.549]], "relaxed_in": "r²SCAN+rVV10", "starting_structure": "a calculated one, made by putting other elements into a structure from the Materials Project or the Crystallography Open Database and relaxing it with the learned potential PET-OMat"}, "ground_state": {"method": "r²SCAN+rVV10", "program": "dft", "energy_above_hull_meV_per_atom": 0, "band_gap_eV": 4.8, "magnetic_order": "none"}, "notes_on_the_results": {"notes": ["Spin–orbit coupling doesn't change the gap in r²SCAN on this structure, and so is taken not to change HSE06's.", "The remaining notes are on the crystal's structure and ground state.", "The crystal's relaxation moved far from the starting structure."], "on_the_method": {"known_error": "In our tests on crystals other than halides to which it gave 4 to 6 eV, HSE06 missed 14 measured band gaps by 0.4 eV on average, nearly always too narrow, and 28 edges of absorption by as much, either way."}}, "run_times": {"this_property": ["HSE06 single point with band energies (11 atoms, 48 k-points, bands at 1 k-point): 11 s on 16 vCPUs (AMD EPYC).", "r²SCAN single point, 2 runs (11 atoms): 6 s (72 k-points) and 8 s (336 k-points) on 4 vCPUs (AMD EPYC).", "r²SCAN single point with band energies, 2 runs (11 atoms, 72 k-points): 6 s (bands at 3 k-points) and 7 s (bands at 74 k-points) on 4 vCPUs (AMD EPYC).", "r²SCAN+SOC single point with band energies (11 atoms, 72 k-points, with a search for the band edges over many further k-points): 7 s on 16 vCPUs (AMD EPYC).", "Together these used 6.6 vCPU-minutes.", "Of these, the runs added for a study of the band edges with spin–orbit coupling (methods run: r²SCAN, r²SCAN+SOC) used 3.7 vCPU-minutes.", "A calculation may also rest on runs that weren't added for it."]}}